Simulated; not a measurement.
{"formula": "SrC2O4·H2O", "space_group": "P-1", "property": "orbital make-up of the electronic states", "method": {"name": "r²SCAN, with Löwdin's projections of the states", "program": "our DFT code", "known_error": "In our tests on 61 crystals, our DFT code and VASP agreed within 0.05 eV on a centre and 1 point on a share nine times in ten, but another choice of orbitals often changes a share by 10 to 60% of itself, and typically moves a centre by 0.1 eV, or by 0.3 for an early metal's d and 0.7 for a metal's p."}, "notes": ["Our DFT code projects the states on free atoms' orbitals, made orthogonal by Löwdin's method, and our own script averages over energy, so counts and shares are approximate.", "A shell's centre is the mean energy of the middle 80% of its filled states, over all its element's atoms, and its marks are the means around their 10% and 90% points. Its count includes its share of the bonds, so a formally empty shell has one too.", "Energies are from the valence-band top, and states are counted down to −12 eV. A shell may have gaps between its marks, so its centre is a mean and needn't be a level. Weight in a distant band can pull a mark far out, and the centre too.", "The shares of the highest filled and the lowest empty state are means over any states that are degenerate with them. Those within 0.3 eV can differ, since a flatter band nearby can outweigh that state.", "The rest of the states lies in shells that aren't named, such as most elements' outer s, or in no orbital, as between the atoms. Most metals' empty p shells aren't projected on, so their neighbours' counts and shares take in part of that weight.", "The empty d shell of Sr is projected on for the shares, and not for the counts.", "The d shell of Sr is wide enough to take in part of the neighbours' states, so its weight in the filled states can be too high.", "The remaining notes are on the crystal's structure and ground state.", "The gap in r²SCAN is typically 20 to 30% too narrow, by our tests."], "caution": "Some of these results are doubtful; see the notes after them.", "values": {"filled_shells": {"H 1s": {"electrons_per_atom": 0.4, "centre_eV": -6.81, "lower_mark_eV": -7.6, "upper_mark_eV": -3.6}, "C 2p": {"electrons_per_atom": 1.8, "centre_eV": -6.0, "lower_mark_eV": -10.3, "upper_mark_eV": -2.6}, "O 2p": {"electrons_per_atom": 4.8, "centre_eV": -3.05, "lower_mark_eV": -6.8, "upper_mark_eV": -0.5}}, "shares_within_0.3_eV_of_the_valence_band_top_percent": {"O 2p": 83, "C 2p": 8, "Sr 4d": 2, "the rest": 7}, "shares_within_0.3_eV_of_the_conduction_band_bottom_percent": {"C 2p": 48, "O 2p": 44, "Sr 4d": 5, "the rest": 4}, "shares_of_the_highest_filled_state_percent": {"O 2p": 83, "C 2p": 8, "Sr 4d": 1, "the rest": 7}, "shares_of_the_lowest_empty_state_percent": {"C 2p": 49, "O 2p": 39, "Sr 4d": 9, "the rest": 3}}, "structure": {"cell": {"a": 6.501, "b": 6.518, "c": 6.522, "alpha": 77.93, "beta": 70.53, "gamma": 71.35}, "sites": [["Sr", "2i", 0.192, 0.1885, 0.4804], ["H", "2i", 0.283, 0.3131, 0.9918], ["H", "2i", 0.3262, 0.513, 0.0543], ["C", "2i", 0.0647, 0.0637, 0.0331], ["C", "2i", 0.3954, 0.6032, 0.5032], ["O", "2i", 0.0716, 0.0261, 0.2275], ["O", "2i", 0.1515, 0.1946, 0.8856], ["O", "2i", 0.2151, 0.572, 0.502], ["O", "2i", 0.3538, 0.357, 0.0824], ["O", "2i", 0.425, 0.7826, 0.5094]], "relaxed_in": "r²SCAN", "starting_structure": "a calculated one from the Materials Cloud three-dimensional crystals database, as copied in the data set Massive Atomic Diversity"}, "ground_state": {"method": "r²SCAN", "program": "our DFT code", "energy_above_hull_meV_per_atom": 56, "magnetic_order": "none"}, "notes_on_the_results": {"notes": ["What a shell has below the lowest energy that is counted, as in the 2s bands of N, O and F, is left out, so its count can be short. That limit may run through a band here, so the marks and centres of C 2p may depend on it."]}, "run_times": {"this_property": ["Our DFT code, r²SCAN single point with density of states, 2 runs (20 atoms, 80 k-points, 810-point k-mesh for the density of states): 44 to 47 s each on 16 vCPUs (AMD EPYC).", "Of these, the runs added for the analysis of the shells (methods run: r²SCAN) used 13 vCPU-minutes.", "Of these, the runs added for the analysis of the band edges (methods run: r²SCAN) used 12 vCPU-minutes.", "A calculation may also rest on runs that weren't added for it."]}}